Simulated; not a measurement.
{"formula": "NiO", "space_group": "Fm-3m", "property": "the optical frequencies, with the atoms that move in each", "method": {"name": "lattice dynamics at Γ, starting from the crystal as relaxed in PBE0", "program": "our DFT code", "run_in": "PBE0", "as_run": ["Our DFT code calculated the vibrations at Γ by perturbation theory in PBE0, for the relaxed crystal, in its magnetic order and averaged over that order's domains."], "in_general": "The harmonic frequencies at the zone centre of the primitive cell are calculated in the ground state's own method and magnetic order, for a metal or an insulator. They leave out the longitudinal shift, anharmonicity and the rest of the zone, so they can't show that a crystal is stable. Against 15 or more crystals' measurements, r²SCAN's and HSE06's highest frequency was typically 2 or 3% off, more if soft. Our DFT code gives the force constants, or VASP the forces on displaced atoms, from which our own scripts take them. The scripts impose the crystal's symmetry and the acoustic sum rule, and find the modes."}, "values": {"lowest_optical_vibration_at_Γ_in_cm⁻¹": 381, "highest_vibration_at_Γ_without_the_longitudinal_shift_in_cm⁻¹": 381}, "structure": {"cell": {"a": 4.175}, "sites": [["Ni", "4a", 0, 0, 0], ["O", "4b", 0.5, 0.5, 0.5]], "relaxed_in": "PBE0", "starting_structure": "a measured one from the Crystallography Open Database"}, "notes_on_the_results": {"notes": ["Our DFT code calculated the vibrations at Γ by perturbation theory in PBE0, for the relaxed crystal, in its magnetic order and averaged over that order's domains.", "Optical vibrations at Γ in cm⁻¹: 381 (×3). Its kinetic energy is 79% O and 21% Ni. In a polar crystal these are the transverse frequencies.", "Each element's frequency in cm⁻¹, if one of its atoms moved in every primitive cell, all in step, with the other atoms held, as a root mean square over sites and directions: Ni 176 and O 338. That leaves out the forces between an atom and its own copies, the nearest 3.0 Å away, so an atom that moved alone could be far faster. The root mean square of all the frequencies at Γ, with the three acoustic ones as zero, is 270 cm⁻¹."]}, "run_times": {"this_calculation": ["Our DFT code, PBE0 DFPT Γ-point phonons with their ground state (4 atoms, 500 k-points, spin-polarised): 13 min on 16 vCPUs (Intel Xeon)."]}}